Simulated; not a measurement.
{"formula": "Sr2AgGa3Sn4", "space_group": "P-4m2", "property": "electric field gradients and quadrupole couplings", "method": {"name": "r²SCAN", "program": "dft", "known_error": "In our tests on 74 crystals, 83 quadrupole couplings of various elements lay typically 10% from the measured ones, and within 25% four times in five, though small ones can be far off."}, "notes": ["The gradients are for atoms at rest. Vzz is the tensor's principal value of largest size. A coupling is the size of eQVzz/h, for the isotope's tabulated quadrupole moment Q (Stone, IAEA, INDC(NDS)-0833, 2021). A site's number counts its element's sites in the structure's order.", "Spin–orbit coupling is left out, which can move the gradients at and beside Sn. In our tests it moved some heavy elements' by next to nothing, and Bi's in Bi₂Se₃ by over half.", "The remaining notes are on the crystal's structure and ground state.", "r²SCAN puts grey tin, the reference for Sn, about 0.1 eV per atom too far below white tin, the metal (against the real difference in Mehl et al., arXiv:2010.07168). So a metal's formation energy can be about 0.1 eV too high for each Sn atom, as our fit to measured intermetallics also finds, with a wide scatter. That changes its energy above the hull only where elemental Sn is a competing phase."], "caution": "Some of these results are doubtful; see the notes after them.", "structure": {"cell": {"a": 4.92, "c": 10.771}, "sites": [["Sr", "2g", 0, 0.5, 0.2362], ["Ag", "1a", 0, 0, 0], ["Ga", "1b", 0.5, 0.5, 0], ["Ga", "2g", 0, 0.5, 0.6259], ["Sn", "1c", 0.5, 0.5, 0.5], ["Sn", "1d", 0, 0, 0.5], ["Sn", "2g", 0, 0.5, 0.8719]], "relaxed_in": "r²SCAN", "starting_structure": "a calculated one from the Alexandria database"}, "values": {"sites": {"Sr": {"Vzz_1e21_V_per_m2": -1.01, "asymmetry": 0.12, "isotope": "87Sr", "quadrupole_coupling_size_MHz": 7.47, "highest_NQR_line_MHz": 1.24}, "Ag": {"Vzz_1e21_V_per_m2": -2.95, "asymmetry": 0.0}, "Ga1": {"Vzz_1e21_V_per_m2": -6.0, "asymmetry": 0.0, "Vzz_axis": "along c", "isotope": "69Ga", "quadrupole_coupling_size_MHz": 24.8, "highest_NQR_line_MHz": 12.4}, "Ga2": {"Vzz_1e21_V_per_m2": -3.51, "asymmetry": 0.08, "Vzz_axis": "along c (towards a neighbouring Sn)", "isotope": "69Ga", "quadrupole_coupling_size_MHz": 14.5, "highest_NQR_line_MHz": 7.26}, "Sn1": {"Vzz_1e21_V_per_m2": -13.5, "asymmetry": 0.0}, "Sn2": {"Vzz_1e21_V_per_m2": -15.1, "asymmetry": 0.0}, "Sn3": {"Vzz_1e21_V_per_m2": -9.7, "asymmetry": 0.91}}}, "ground_state": {"method": "r²SCAN", "program": "dft", "energy_above_hull_meV_per_atom": 71, "magnetic_order": "none"}, "notes_on_the_results": {"notes": ["By Löwdin's projections, Ga1's p orbital along the axis of Vzz holds 0.80 electrons, and the two across it 0.66 each on average; Ga2's p orbital along the axis of Vzz holds 0.77 electrons, and the two across it 0.74 each on average. These counts move charge from anions to cations, so they compare only between sites with like neighbours, and to about 0.03 electron. In our tests an imbalance of under 0.2 electron followed the gradient poorly.", "At Sr, Ag, Sn1, Sn2 and Sn3, a coarser mesh of k-points may change the gradient by up to a quarter, or by 0.04 × 10²¹ V/m² where it is small.", "Where the asymmetry is near 1, Vzz's sign and axis say little."]}, "run_times": {"this_property": ["r²SCAN single point with electric field gradients, 2 runs (10 atoms): 16 s (726 k-points) and 35 s (1,568 k-points) on 16 vCPUs (AMD EPYC).", "r²SCAN single point (10 atoms, 384 k-points): 67 s on 4 vCPUs (Intel Xeon).", "Together these used 18 vCPU-minutes."]}}